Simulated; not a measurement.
{"property": "adsorption energy", "adsorbate": "RuO4", "adsorbate_name": "ruthenium tetroxide", "adsorbate_formula": "O4Ru", "surface": "bare monoclinic WO₃(001)", "series": ["Adsorption of compounds of Ru on bare monoclinic WO₃(001), changing the ligands", "Adsorption of RuO4 on bare oxides, changing the oxide"], "definition": "The energy of the slab with one adsorbate, less those of the relaxed clean slab and the free adsorbate, so that a negative one means binding. It has no zero-point, thermal or spin–orbit term.", "method": "Plane-wave PAW DFT, with a dipole correction and Gaussian smearing of 0.01 eV, extrapolated to none. r²SCAN+rVV10 relaxed the slabs at a cutoff of 570 eV with a shifted 2×2 mesh. rev-vdW-DF2, RPBE-D3, HSE06-D3 and ωB97M-V are self-consistent single points on those structures, at 510 eV (570 for ωB97M-V). D3 is the dftd3 library's, with zero damping for RPBE and Becke–Johnson damping for HSE06. The free adsorbate is in a box, at Γ. The DFT code's cutoffs are the middle of a smooth edge, and its single points have its search for lower electronic states. The slab's runs have no spin, and that with the adsorbate was tested for a magnetic state.", "slab": "The slab was cut from the bulk crystal, with 4 layers of octahedra, of which the lowest 2 are held. Half of the outer W keep their upright O. Its back is bare and relaxed. Its cell has 96 O and 32 W, and one adsorbate on one side, which is 0.92 per nm².", "search": "The learned potential PET-MAD with D3 and another learned potential proposed poses from 208 starts and 48 further moves. DFT took a few steps in 10 trials, and went on to relax 4. The search was for the whole molecule, and didn't look for its reactions, whose products may lie much lower. Starts were put in contact, so a barrier may lie between the gas and a structure here.", "known_errors": "Against 25 measured energies of small molecules on bare MgO, TiO₂ and ZnO, r²SCAN+rVV10 passed our check. It missed them by 0.12 eV on average (20% of their mean), always binding too strongly, and changes between like cases by 0.08 eV (23%). The other methods' errors in the energies were 9% in rev-vdW-DF2, 17% in RPBE-D3, 24% in HSE06-D3 and 19% in ωB97M-V. None of those adsorbates had Ru, so this case counts as unchecked. In 76 adsorptions of molecules on silicon and, less often, its oxide and nitride, mostly weak ones, the mean differences from our values corrected to CCSD(T) were 8% (0.05 eV) for r²SCAN+rVV10, 10% for rev-vdW-DF2, 12% for ωB97M-V, 15% for RPBE-D3 and 17% for HSE06-D3. In 70 random cases, two searches that were at least as thorough as this one differed by over 0.05 eV in five (by up to 1.2 eV, or about 50%), and in a sixth only one of them found a minimum with the molecule whole. So a lower structure is missed in a few per cent or more. In 25 cases, 1.3 to 2 times the area moved the energy by 0.02 eV on average (1%), and 0.19 at most. In 27 cases on nine crystalline faces, a slab half as thick again moved it by 0.01 eV on average (1%) and 0.08 at most, but on rutile TiO₂(110) the thickness moved it by up to 0.3 eV (12%).", "notes": ["The crystal's relaxed lattice is up to 2.5% from the measured one (Acta Cryst. B 25, 1420), and the slab's W planes lie 3 to 4% further apart than in that relaxed crystal."], "adsorption_energy_eV": {"r²SCAN+rVV10": -0.86, "rev-vdW-DF2": -0.6, "RPBE-D3": -0.66, "HSE06-D3": -0.81, "ωB97M-V": -0.78}, "agreement": "The 5 functionals agree on the sign. They span 0.26 eV, or 30% of r²SCAN+rVV10's value.", "log10_of_the_desorption_rate_per_s": {"about": "Only an estimate, which takes the binding energy for the barrier. Its prefactor of 1e16 per second is assumed, and could be off by two or three powers of ten. Each 0.1 eV of error in the energy is about another, and r²SCAN+rVV10 mostly binds too strongly, so the true rate is probably higher, and may lie outside the range. A reaction may come first.", "150 °C": {"r²SCAN+rVV10": 6, "range_over_the_functionals": [6, 9]}, "300 °C": {"r²SCAN+rVV10": 8, "range_over_the_functionals": [8, 11]}}, "in_r²SCAN+rVV10": {"geometry": {"about": "A bond here is a distance within 0.4 Å of the sum of two covalent radii, or 0.3 Å with H.", "binding": "1 of its O is bonded to 1 W of the surface.", "bonds_to_the_surface": {"adsorbate O (which had bonds to 1 Ru) to surface W (which had bonds to 5 O)": {"ang": [2.36], "bond_index_ICOBI": [0.18]}}, "height_of_its_lowest_O_over_the_outermost_O_ang": -0.06, "its_most_changed_bonds_free_and_adsorbed_ang": {"Ru–O": [[1.682, 1.714], [1.682, 1.674], [1.682, 1.675], [1.682, 1.675]]}, "largest_move_in_the_slab_but_for_H_ang": {"O": 0.14}, "shortest_distance_to_its_periodic_images_ang": 7.82}, "parts_of_the_energy_eV": {"straining_the_slab": 0.11, "straining_the_adsorbate": 0.04, "joining_the_two_in_those_shapes": -1.01}, "rVV10's_term_within_the_whole_eV": -0.35, "bader_charges_e": {"net_on_the_adsorbate's_atoms": 0.01, "at_its_closest_bonds_before_and_after": {"adsorbate O (which had bonds to 1 Ru)": [-0.61, -0.76], "surface W (which had bonds to 5 O)": [3.13, 3.16]}}, "dipole_of_the_free_adsorbate_debye": 0.0, "shift_of_the_vacuum_level_on_adsorption_eV": -0.42, "vibrations": {"about": "Harmonic and unscaled. The slab is fixed. Modes against the surface are rough, and those under 100 cm⁻¹ aren't listed.", "free_per_cm": [987, 986, 986, 966, 363, 363, 363, 336, 336], "adsorbed_per_cm": [996, 992, 980, 917, 372, 362, 351, 348, 334, 139, 115], "change_of_zero_point_energy_on_adsorption_eV": 0.03}, "other_relaxed_structures": [{"binding": "1 of its O is bonded to 1 W of the surface.", "closest_bonds": ["adsorbate O (which had bonds to 1 Ru) to surface W (which had bonds to 5 O), 2.36 Å"], "energy_from_the_same_zero_eV": -0.83}], "structure": {"about": "In Å, from the slab's nearest atom, with z along the outward normal.", "cell_ang": [[10.416, 0.0, 0.0], [-0.042, 10.416, 0.0], [0.0, 0.0, 33.0]], "adsorbate": ["Ru 0.08 1.01 3.66", "O 1.24 0.86 4.85", "O 0.49 0.04 2.31", "O -1.39 0.47 4.26", "O -0.10 2.61 3.21"], "nearest_atoms_of_the_slab": ["W 0.00 0.00 0.00", "O 1.44 1.16 0.02", "O 1.17 -1.48 0.13", "O -1.14 1.40 0.57", "O -1.37 -1.19 0.66", "O 2.57 2.14 2.33", "O -2.89 2.51 2.38", "O 1.14 3.72 0.59", "O 2.29 -2.63 2.37", "O -1.43 4.07 0.66", "W -2.62 2.61 0.71", "W 2.68 2.53 0.68", "W 2.61 -2.60 0.71", "O 3.81 -1.14 0.64"]}}, "orbital_levels_from_the_vacuum_eV": {"about": "A thin slab's edges differ from a thick crystal's, and may be those of either face. An empty level within 1.2 eV of the vacuum is left out.", "r²SCAN+rVV10": {"clean_slab_over_the_whole_zone": {"highest_filled": -8.24, "lowest_empty": -6.9}, "free_adsorbate": {"highest_filled": -9.23, "lowest_empty": -5.73}, "clean_slab_on_the_mesh": {"highest_filled": -8.37, "lowest_empty": -6.31}, "with_the_adsorbate_on_the_mesh": {"highest_filled": -7.96, "lowest_empty": -6.31, "shares_of_those_on_the_adsorbate": [0.0, 0.97]}}, "HSE06": {"clean_slab_over_the_whole_zone": {"highest_filled": -8.99, "lowest_empty": -6.78}, "free_adsorbate": {"highest_filled": -10.05, "lowest_empty": -5.56}, "clean_slab_on_the_mesh": {"highest_filled": -9.12, "lowest_empty": -6.17}, "with_the_adsorbate_on_the_mesh": {"highest_filled": -8.68, "lowest_empty": -6.14, "shares_of_those_on_the_adsorbate": [0.0, 0.97]}}}, "runs_below": "They are those on the slab with its adsorbate, and any that ran out of memory. The references' had like inputs, and are left out with their warnings. The first steps were stopped after six on purpose, which the DFT code can call a failure.", "run_times": ["relaxations with a learned potential, and not DFT (133 atoms): 17 s on one shared H100.", "search for poses with the learned potential PET-MAD-S 1.6.0 and D3 (133 atoms): 1,382 s on 16 vCPUs (Intel Xeon).", "r²SCAN+rVV10 first steps from several poses in the DFT code, 3 runs (133 atoms): 491 to 2,006 s each on 8 vCPUs (AMD EPYC, Intel Xeon).", "r²SCAN+rVV10 relaxation, 3 runs (133 atoms): 332 to 767 s each on 8 vCPUs (AMD EPYC, Intel Xeon).", "r²SCAN+rVV10 forces at displaced structures, for vibrations, in the DFT code (133 atoms): 4,037 s on 8 vCPUs (Intel Xeon).", "r²SCAN+rVV10 single point, 2 runs (133 atoms): 552 to 985 s each on 16 vCPUs (AMD EPYC, Intel Xeon).", "rev-vdW-DF2 and RPBE single points (133 atoms): 331 s on 8 vCPUs (Intel Xeon).", "HSE06 single point (133 atoms): 904 s on 16 vCPUs (AMD EPYC).", "run in the DFT code that needed more memory: 2,669 s on 16 vCPUs (AMD EPYC).", "ωB97M-V single point (133 atoms): 3,361 s on 32 vCPUs (Intel Xeon)."]}